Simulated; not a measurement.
{"formula": "Ti5VIr6", "space_group": "Immm", "property": "plasma frequency and Fermi velocity", "method": {"name": "r²SCAN", "program": "The DFT code and BoltzTraP2 26.3.1", "known_error": "In our tests on 28 metals, its plasma frequencies missed the measured ones by 13% in the median and were mostly too high, most of all in the magnets Fe and FeSn, at 1.7 and 2.6 times the measured."}, "notes": ["The sums over the Fermi surface are at 300 K, without spin–orbit coupling. The plasma frequency is Drude's, unscreened. All electrons are taken to have one mean free path λ, which isn't calculated. Correlations that make electrons heavier are left out.", "These are the figures of the magnetic order that is given, and can change much with that order.", "The remaining notes are on the crystal's structure and ground state.", "r²SCAN can give a metal moments that are too large, or that the real one lacks, and can choose the wrong order."], "caution": "Some of these results are doubtful; see the notes after them.", "values": {"plasma_frequency_eV": 3.02, "rms_fermi_velocity_1e5_m_per_s": 3.56, "resistivity_times_mean_free_path_1e-16_ohm_m2": 21.2, "lowest_plasma_frequency_eV": 2.56, "highest_plasma_frequency_eV": 3.73, "resistivity_times_mean_free_path_along_best_axis_1e-16_ohm_m2": 12.7, "resistivity_times_mean_free_path_along_worst_axis_1e-16_ohm_m2": 36.3}, "structure": {"cell": {"a": 4.162, "b": 6.963, "c": 12.205}, "sites": [["Ti", "2a", 0, 0, 0], ["Ti", "4i", 0, 0, 0.3567], ["Ti", "4j", 0.5, 0, 0.1832], ["V", "2d", 0.5, 0, 0.5], ["Ir", "4h", 0, 0.2806, 0.5], ["Ir", "8l", 0, 0.2328, 0.1669]], "relaxed_in": "r²SCAN", "starting_structure": "a calculated one from the Alexandria database"}, "ground_state": {"method": "r²SCAN", "program": "dft", "energy_above_hull_meV_per_atom": 0, "magnetic_order": "antiferromagnetic"}, "notes_on_the_results": {"notes": ["The plasma frequency is 3.73 eV along b, 2.64 along a and 2.56 along c, with a root mean square of 3.02. On their own k-mesh, these sums have 0.41 states per eV and atom at the Fermi level.", "The resistivity times λ is 12.7 × 10⁻¹⁶ Ω m² along b, 28.3 along a and 36.3 along c, with a harmonic mean of 21.2.", "A check of the slopes at some points suggests that the interpolation makes the plasma frequency about 4% too low."]}, "run_times": {"this_property": ["r²SCAN single point with band energies, 66 runs (24 atoms, 240 k-points, spin-polarised): from 90 s (bands at 72 k-points) to 4.8 min (bands at 304 k-points) on 16 vCPUs, summing to 3.1 h.", "BoltzTraP2, band interpolation and Boltzmann transport, 4 runs (24 atoms, 20 bands): from 4 s (72 irreducible k-points) to 13 s (1,214 irreducible k-points) on 4 vCPUs (AMD EPYC), summing to 28 s.", "BoltzTraP2, band interpolation and Boltzmann transport, 2 runs (24 atoms, 20 bands): 48 s (3,572 irreducible k-points) and 6.8 min (10,918 irreducible k-points) on 32 vCPUs (AMD EPYC).", "Together these used 53 vCPU-hours."]}}